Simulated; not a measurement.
{"formula": "TlIrF6", "space_group": "R-3m", "property": "refractive index and optical absorption", "method": {"name": "r²SCAN by independent particles, moved to HSE06's gap, without excitons, local fields, phonons or spin–orbit coupling", "program": "dft", "known_error": "We have no test on magnets, and in our tests on 54 other crystals with direct gaps over 1.2 eV, it missed the refractive index measured below the gap by 3% on average."}, "notes": ["Spin–orbit coupling, which is left out, may change the gap and this spectrum.", "The onsets share the error of HSE06's gap. In our one test on a magnet of a 4d or 5d metal HSE06's gap was about 2 eV wider than the measured one, and in 44 magnetic insulators of 3d metals it missed by 0.7 eV on average.", "The remaining notes are on the crystal's structure and ground state.", "The ground state's two gaps alone don't show whether spin–orbit coupling has inverted the bands.", "The magnetic orders were compared without spin–orbit coupling, which is strong on Ir, and can change which is lowest.", "r²SCAN can choose the wrong magnetic order, or give one to a crystal that really has none."], "caution": "Some of these results are doubtful; see the notes after them.", "structure": {"cell": {"a": 7.703, "c": 7.561}, "sites": [["Tl", "3a", 0, 0, 0], ["Ir", "3b", 0, 0, 0.5], ["F", "18h", 0.1138, 0.8862, 0.6492]], "relaxed_in": "r²SCAN", "starting_structure": "a calculated one, made by putting other elements into a structure from the Materials Project or the Crystallography Open Database and relaxing it with the learned potential PET-OMat"}, "values": {"refractive_index_at_long_wavelengths": 1.86, "electronic_permittivity": 3.44, "refractive_index_at_589_nm": 1.82, "refractive_index_at_589_nm_by_polarisation": {"across c": 1.87, "along c": 1.71}, "birefringence_at_long_wavelengths": 0.132, "birefringence_at_589_nm": 0.304, "abbe_number": null, "onset_of_direct_absorption_at_1_per_μm_eV": 1.72, "onset_above_band_gap_eV": 0.11, "onset_of_direct_absorption_at_10_per_μm_eV": 1.76, "direct_absorption_at_589_nm_per_μm": 0.38, "efficiency_of_an_ideal_solar_cell_0.5_μm_thick_by_direct_absorption_percent": 19.9}, "ground_state": {"method": "r²SCAN", "program": "dft", "energy_above_hull_meV_per_atom": 0, "magnetic_order": "antiferromagnetic"}, "notes_on_the_results": {"notes": ["Every transition is moved up by 1.36 eV, which makes the least direct gap 1.66 eV, as in HSE06. The band gap in HSE06 is 1.60 eV, and without phonons nothing is absorbed between the two.", "The transition across r²SCAN's least direct gap is forbidden or nearly so: its Kane energy 2|p|²/m is under 0.01 eV. No transition at that point up to 3.0 eV higher has a mean Kane energy of 1 eV. But absorption is strong just above that gap, so the transition across the least direct gap doesn't describe the edge.", "Some polarisation reaches 1 per μm at 1.71 eV, and at 1.83 eV all of them do, a spread of 0.13 eV. By axis, it is first reached at 1.73 eV across c and 1.71 eV along c.", "Up to 9 eV, the mean ε₂, smoothed by 0.1 eV, has 5 peaks, of which the lowest in energy and the most prominent are 1.5 at 1.8 eV, 1.4 at 2.9 eV, 4.0 at 5.5 eV and 1.5 at 6.6 eV.", "Light of 589 nm lies above the direct gap, so the index there is the real part of a complex one, which we haven't tested and which can change fast with the wavelength. The mean index rises by 0.3125 from 656 to 486 nm, for an Abbe number of 2.6, which doesn't count, since the crystal absorbs at or near those wavelengths.", "Sunlight (AM1.5G) offers 25.3 mA/cm² above the band gap of 1.60 eV, of which a film 500 nm thick on a mirror, with no reflection at its front, absorbs 16.7 by direct transitions. With only the radiative loss of a perfect absorber with that gap, a film's efficiency would be 19.9%. That is as uncertain as the absorption near the edge.", "The shift exceeds the gap that it corrects, so the strength of the absorption near the edge is uncertain. Where that absorption is strong, the index is uncertain too, even at long wavelengths. In a magnet one shift for all transitions is crude, and those within an ion's own shell, which colour many such crystals, are missing. Its magnetic order, with its orbitals, has less symmetry than the given structure, and so adds to any difference between polarisations. Domains, or warmth, would average that part out. With Tl, spin–orbit coupling could lower the edge by anything from almost nothing to about 1.2 eV, and no value from this spectrum is corrected for that. If p, d or f levels of Tl and Ir form a band edge, spin–orbit coupling mixes them, which can brighten a weak or forbidden transition, though not one that parity forbids, and can shrink the spread between polarisations.", "The order of its spins splits polarisations that the given structure makes alike, so the spread of the onsets is unsure, and the birefringence may owe something to that order.", "The remaining notes are on the crystal's structure and ground state.", "In its magnetic order, a distortion strains the crystal by up to 1.6% and shifts atoms by up to 0.03 Å, which is averaged out in the structure that is given.", "Without a U, the gap in r²SCAN of a compound with moments on an open d shell can be several times too narrow."]}, "run_times": {"this_property": ["HSE06 single point with band energies (16 atoms, 36 k-points, bands at 6 k-points, spin-polarised): 28 s on 16 vCPUs (AMD EPYC).", "r²SCAN single point with independent-particle optics (16 atoms, 250 k-points, 136 bands, k·p interpolation between the k-points, spin-polarised): 2.1 min on 16 vCPUs (Intel Xeon).", "r²SCAN single point with independent-particle optics (16 atoms, 250 k-points, 1 k-point for the optics, 30 empty bands, spin-polarised): 41 s on 16 vCPUs (Intel Xeon).", "Together these used 52 vCPU-minutes."]}}